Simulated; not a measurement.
{"formula": "NbNi2Pt6", "space_group": "C2/m", "property": "relaxed structure and formation energy", "method": {"name": "r²SCAN", "program": "our DFT code", "known_error": "On magnetic metals in our tests, it missed measured formation enthalpies by 0.08 eV per atom and volumes by 2% on average. Its competing phases and elements may have used any of our builds. Put on one zero, their energies agreed within 0.13 meV per atom in nine of ten, but about one magnetic run in fifty ended in another state."}, "notes": ["A learned potential took the relaxation's first steps, and DFT finished it. No distortion of lower symmetry was looked for, except any that an order of spins or orbitals brings, so the crystal may be unstable against one.", "The values with spin–orbit coupling rest on a further run, with no atom moved and the spins started along c. All the others leave it out. In our tests on six compounds, our DFT code and VASP differed by 0.01 eV per atom on average in the coupling's effect on the formation energy.", "The hull is built from a list of measured and predicted phases of these elements, in the same method. Most of those were relaxed by a learned potential and then loosely by DFT, which in a few left the potential's cell as it was.", "In our tests the cohesive energies of 22 transition metals missed by 0.4 eV per atom on average, and a compound carries its elements' errors in proportion.", "The states at the Fermi level are averaged over about 0.1 eV.", "A label such as Pt1 counts that element's sites, in the structure's order.", "The formation energy is relative to bcc Nb, ferromagnetic fcc Ni and fcc Pt.", "Our list of phases has no other structure of this formula, so none was compared.", "r²SCAN can give a metal moments that are too large, or that the real one lacks, and can choose the wrong order."], "caution": "Some of these results are doubtful; see the notes after them.", "values": {"formation_energy_eV_per_atom": -0.353, "energy_above_hull_meV_per_atom": 46, "cohesive_energy_eV_per_atom": 5.89, "band_gap_eV": 0.0, "states_at_fermi_level_per_eV_per_atom": 0.68, "unenhanced_sommerfeld_coefficient_mJ_per_K2_per_mol_of_atoms": 1.6, "density_g_per_cm3": 17.51, "volume_Å3_per_atom": 14.55, "magnetic_order": "antiferromagnetic", "kind_of_order_is_decided_in_this_method": false, "net_moment_μB_per_formula_unit": 0.0, "formation_energy_with_spin_orbit_eV_per_atom": -0.336, "band_gap_with_spin_orbit_eV": 0.0, "states_at_fermi_level_with_spin_orbit_per_eV_per_atom": 0.76, "dimensions_of_bonding": 3, "is_polar": false, "nearest_neighbours_Å": {"Nb–Pt": 2.65, "Ni–Pt": 2.66, "Pt–Pt": 2.66}, "neighbours": {"Nb": "8 Pt (4 at 2.65, 2 at 2.71 and 2 at 2.72 Å) and 4 Ni at 2.74 Å [cuboctahedron]", "Ni": "9 Pt at 2.66 to 2.79 Å, 1 Ni at 2.71 Å and 2 Nb at 2.74 Å [cuboctahedron]", "Pt1": "7 Pt at 2.66 to 2.84 Å, 4 Ni (2 at 2.66 and 2 at 2.74 Å) and 1 Nb at 2.72 Å [cuboctahedron]", "Pt2": "1 Nb at 2.71 Å, 3 Ni (2 at 2.72 and 1 at 2.79 Å) and 8 Pt at 2.73 to 2.90 Å [cuboctahedron]", "Pt3": "2 Nb at 2.65 Å, 2 Ni at 2.66 and 2.70 Å and 8 Pt at 2.73 to 2.90 Å [cuboctahedron]"}, "shortest_distances_of_other_pairs_Å": {"Nb–Nb": 3.84}, "lowest_mixture_of_other_formulas": [{"formula": "NiPt", "space_group": "P4/mmm", "share_of_atoms": 0.444, "formation_energy_eV_per_atom": -0.132, "structure_is_from": "the Materials Project"}, {"formula": "NbPt3", "space_group": "Pmmn", "share_of_atoms": 0.356, "formation_energy_eV_per_atom": -0.724, "structure_is_from": "the Materials Project"}, {"formula": "NbPt8", "space_group": "I4/mmm", "share_of_atoms": 0.2, "formation_energy_eV_per_atom": -0.415, "structure_is_by_analogy": true}], "energy_above_that_mixture_meV_per_atom": 46}, "structure": {"cell": {"a": 11.651, "b": 3.84, "c": 6.187, "beta": 108.89}, "sites": [["Nb", "2a", 0, 0, 0], ["Ni", "4i", 0.447, 0, 0.6657], ["Pt", "4i", 0.1058, 0, 0.6681], ["Pt", "4i", 0.2182, 0, 0.3346], ["Pt", "4i", 0.342, 0, 0.9965]], "relaxed_in": "r²SCAN", "before_relaxation": {"source": "a calculated one from the Alexandria database", "space_group": "C2/m", "cell": {"a": 11.803, "b": 3.888, "c": 6.186, "beta": 109}, "sites": [["Nb", "2a", 0, 0, 0], ["Ni", "4i", 0.4474, 0, 0.669], ["Pt", "4i", 0.1063, 0, 0.6657], ["Pt", "4i", 0.2198, 0, 0.3343], ["Pt", "4i", 0.3418, 0, 0.998]]}}, "notes_on_the_results": {"notes": ["The magnetic order is undecided, since the lowest states are too close to rank with confidence."]}, "run_times": {"relaxation_and_ground_state": ["The learned potential PET-OMat, first guess at the structure, which DFT may not use (9 atoms): 9 s on 4 vCPUs (Intel Xeon).", "Our DFT code, r²SCAN single point, 2 runs (9 atoms): 14 s (270 k-points, light settings) and 17 s (72 k-points, spin-polarised) on 4 vCPUs (AMD EPYC).", "Our DFT code, r²SCAN single point, 20 runs (spin-polarised): from 8 s (9 atoms, 270 k-points, light settings) to 98 s (36 atoms, 96 k-points, light settings) on 16 vCPUs (AMD EPYC), summing to 8.5 min.", "Our DFT code, r²SCAN relaxation, 4 runs (spin-polarised): from 19 s (9 atoms, 288 k-points, 5 steps) to 47 s (9 atoms, 800 k-points, 4 steps) on 16 vCPUs (AMD EPYC), summing to 2.2 min.", "Our DFT code, r²SCAN single point with band energies (18 atoms, 400 k-points, bands at 258 k-points, spin-polarised): 99 s on 16 vCPUs (AMD EPYC).", "Our DFT code, r²SCAN single point with density of states (18 atoms, 80 k-points, 640-point k-mesh for the density of states, spin-polarised): 46 s on 16 vCPUs (AMD EPYC).", "Our DFT code, r²SCAN+SOC single point with density of states (18 atoms, 80 k-points, 640-point k-mesh for the density of states): 2.8 min on 16 vCPUs (AMD EPYC).", "Together these used 4.3 vCPU-hours."]}}